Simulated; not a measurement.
{"material": "amorphous SiO₂/largely crystalline HfO₂ with an oxide layer of 75% Sc and 25% Ta", "family": "dipole layers between amorphous silica and largely crystalline hafnia", "design": {"dopant": "Ta", "codopant": "Sc", "share": 75}, "added_cations_1e14_per_cm2": {"Sc": 5.44, "Ta": 1.81}, "method": "Learned potentials made this structure. NEP89 quenched the two films, and PET-MAD relaxed them, and then, with every mass set to 25 u, melted the middle of the stack at 5000 K, held it at 3200 K for 4.5 ps, cooled it to 1400 K in 9 ps and then to 100 K, and relaxed it. r²SCAN at 500 eV (PAW, Γ point, dipole correction) then relaxed it for up to 12 steps, towards 0.12 eV/Å. Atoms tagged 0 stayed where the potentials put them, and those tagged 2 moved as one body. The undoped stacks' and crystalline oxides' values were calculated beforehand in the DFT code, with the same PAW files. A threshold shift is the vacuum step of a blank, which is the same stack with a layer of HfO₂, less this stack's.", "check_against_measurements": "This method missed its check: for six elements, differences between mean shifts were 0.32 V off, where 0.25 was allowed and predicting no change gives 0.44. That supports a large change's direction, and not its size. The other quantities are unchecked. Measured with Sc alone, in other stacks: −0.05 V for a whole film of its oxide, with fixed charge taken out (Adachi et al., ECS Transactions 11(4), 157, 2007).", "limits": "There is no silicon channel, gate metal or fixed charge, and the layer was put at the interface by hand. The potentials have no explicit long-range electrostatics. PET-MAD's energies favour large dipoles more than r²SCAN's do, so it probably exaggerates differences between layers. The slab's free faces can set its gap. The melt's height is fixed by an assumed volume for each oxide, which the added thickness mostly repeats.", "note": "This is one small glass. Its step scatters from glass to glass by 0.6 to 1.2 V, depending on the layer, so only the mean of many is a prediction. A state's shares are as the DFT code divides it among the atoms, and another division would give other shares.", "zero_of_the_shifts": "The blank only adds HfO₂ to HfO₂, which should shift nothing, yet its vacuum step lies 0.26 ± 0.05 V from that of the stack with no layer, for an unknown cause. So the zero of these shifts is unsure by about that much, and those from the blank were mostly more negative than the measured ones. This layer's mean shift is negative from the blank and positive from the stack with no layer, so the calculation doesn't show which way it moves a threshold.", "threshold_shift_of_all_cells_V": {"mean": -0.131, "standard_error": 0.081, "cells": 126, "mean_from_the_stack_with_no_layer": 0.129}, "r2SCAN": {"vacuum_step_hafnia_less_silica_eV": -1.303, "slab_gap_eV": 4.015, "highest_filled_state_shares": {"O": 0.95, "Si": 0.0, "Hf": 0.04, "Ta": 0.0, "Sc": 0.0}, "lowest_empty_state_shares": {"O": 0.33, "Si": 0.0, "Hf": 0.11, "Ta": 0.48, "Sc": 0.07}, "threshold_shift_V": -0.316, "largest_force_left_eV_per_angstrom": 0.064, "dopants": {"Sc": {"effective_coordination_number": 5.26, "oxygen_bond_angstrom": 2.096, "share_of_its_oxygens_on_Si": 0.32, "share_of_its_oxygens_on_Hf": 0.59}, "Ta": {"effective_coordination_number": 4.99, "oxygen_bond_angstrom": 1.961, "share_of_its_oxygens_on_Si": 0.3, "share_of_its_oxygens_on_Hf": 0.4}}, "Si_O_Si_bridges": 41, "oxygens_on_one_Si": 14, "O_O_bonds": 0}, "structure_from_the_learned_potentials": {"cell_angstrom": [10.5, 10.5, 29.0], "elements": "O O O O O O Si Si O Si Si O Si Si O O O Si O O O O O Si O Si O O O O O O Si O O Si Si Si O Si O O O O Si O O O Si O O Si Si Si O Si O O O Si O Si O O O Si O O O Si O O O Hf O Hf O O Hf O O O O O Hf Hf O O O O O O Hf O Hf O O O O Hf O O O O O O Hf Hf Hf Hf O O Hf O O O Hf Hf O O O Hf O O O Hf Hf Hf O Hf O O O Hf Hf O O Hf O O O O O Hf O Ta O O Sc O O O O Sc O O Sc O Sc O Ta Sc Sc O O O", "tags": "0100101101011100000011111000011001011101100101010000111000100011111111112112211222121222121121121111222111121211222221222121222221211211121121111111111111111111111111", "positions_angstrom": [[6.141, 8.973, 7.532], [8.767, 4.93, 12.618], [9.391, 1.949, 9.292], [10.166, 5.298, 6.486], [0.834, 7.73, 10.083], [6.963, 2.756, 8.644], [8.331, 3.186, 9.378], [2.527, 8.655, 12.796], [1.742, 6.793, 5.714], [4.523, 8.773, 10.674], [8.683, 5.002, 7.092], [4.487, 2.118, 14.263], [8.242, 3.418, 12.404], [10.26, 9.507, 14.925], [5.403, 3.307, 6.687], [3.148, 7.397, 7.891], [1.824, 9.548, 8.215], [3.17, 6.574, 6.486], [3.683, 3.306, 8.664], [4.172, 9.455, 9.281], [10.5, 10.496, 13.607], [7.138, 5.156, 16.053], [9.172, 7.313, 11.601], [3.698, 3.349, 10.405], [5.188, 7.342, 10.356], [0.199, 6.823, 6.236], [8.494, 9.266, 6.808], [4.538, 7.1, 5.758], [6.724, 8.22, 5.237], [0.88, 3.976, 13.634], [9.204, 3.152, 15.001], [7.877, 6.436, 6.871], [0.592, 8.653, 8.802], [4.176, 2.015, 11.27], [10.077, 9.801, 9.285], [9.035, 0.4, 9.775], [0.284, 7.198, 11.488], [3.437, 6.145, 14.177], [7.638, 0.006, 9.046], [8.006, 6.296, 12.133], [5.15, 10.438, 18.216], [3.407, 5.007, 6.738], [8.854, 4.558, 8.666], [0.662, 5.637, 11.563], [5.357, 8.448, 6.175], [7.327, 6.917, 13.474], [4.016, 9.436, 6.517], [0.899, 8.444, 15.328], [8.147, 7.855, 6.026], [7.968, 3.675, 6.407], [6.979, 1.038, 6.699], [7.304, 10.127, 7.52], [10.312, 4.286, 14.85], [5.565, 5.784, 10.154], [9.486, 2.368, 12.536], [4.506, 4.257, 7.653], [0.11, 7.644, 7.638], [5.345, 5.358, 8.567], [2.857, 5.386, 12.923], [3.329, 9.028, 7.966], [9.567, 7.525, 5.258], [6.842, 2.643, 7.035], [7.818, 3.312, 10.865], [8.914, 0.18, 11.384], [3.124, 8.349, 11.353], [9.295, 0.794, 12.843], [2.218, 3.62, 11.116], [8.893, 8.651, 14.627], [7.017, 5.849, 10.906], [1.607, 4.571, 12.294], [1.027, 8.048, 12.686], [2.757, 10.276, 13.038], [10.305, 3.68, 23.761], [0.828, 6.671, 16.397], [6.711, 2.674, 19.211], [10.303, 10.371, 22.236], [5.053, 9.253, 21.949], [6.778, 0.281, 20.167], [5.02, 1.416, 19.616], [5.052, 6.531, 21.75], [5.054, 4.001, 21.94], [6.801, 3.682, 23.759], [4.795, 7.78, 17.854], [8.553, 9.256, 21.943], [6.683, 9.242, 17.831], [6.803, 5.12, 22.23], [10.306, 6.487, 23.701], [10.301, 1.238, 23.713], [7.005, 7.802, 19.218], [1.552, 9.251, 21.944], [1.576, 2.822, 18.156], [3.309, 7.856, 19.865], [1.552, 7.779, 23.333], [3.396, 5.345, 20.025], [3.27, 3.895, 18.478], [8.554, 4.006, 21.947], [4.893, 5.656, 14.574], [2.685, 6.285, 15.617], [8.825, 2.512, 17.768], [5.066, 6.596, 19.564], [5.061, 1.28, 21.752], [8.553, 6.533, 21.747], [3.3, 8.927, 23.763], [6.573, 8.127, 15.989], [10.235, 2.577, 19.883], [1.534, 7.985, 17.887], [8.518, 1.319, 19.589], [1.553, 2.532, 23.338], [10.377, 3.954, 18.408], [5.052, 7.78, 23.336], [9.918, 5.924, 14.788], [6.865, 0.161, 16.213], [10.305, 5.118, 22.23], [3.304, 6.484, 23.705], [1.558, 6.528, 21.747], [10.301, 8.928, 23.76], [3.303, 10.365, 22.235], [8.144, 6.787, 15.397], [6.802, 6.488, 23.704], [6.803, 8.929, 23.762], [8.554, 1.286, 21.752], [10.383, 9.371, 18.189], [1.555, 3.999, 21.943], [1.603, 5.437, 18.178], [3.304, 3.678, 23.76], [3.304, 5.117, 22.23], [8.552, 7.783, 23.332], [5.055, 2.534, 23.334], [3.306, 1.236, 23.704], [8.563, 6.559, 19.646], [1.549, 1.279, 21.755], [6.781, 5.476, 20.156], [3.316, 0.152, 20.075], [6.803, 10.371, 22.237], [1.542, 1.419, 19.66], [5.21, 4.905, 18.117], [3.346, 2.686, 20.026], [8.554, 2.533, 23.338], [10.338, 5.32, 20.055], [9.403, 7.389, 17.084], [6.808, 1.238, 23.712], [10.281, 0.087, 20.016], [5.234, 10.222, 14.171], [1.581, 6.813, 19.664], [3.496, 7.799, 13.846], [4.353, 0.783, 12.826], [6.906, 3.218, 13.258], [8.079, 0.694, 13.922], [5.865, 3.879, 14.694], [1.54, 0.017, 18.205], [9.954, 10.469, 16.223], [0.443, 4.48, 16.351], [4.308, 2.309, 17.685], [8.477, 1.568, 15.96], [10.201, 7.875, 19.656], [8.499, 5.001, 18.269], [3.265, 9.333, 18.398], [4.648, 4.619, 10.846], [4.897, 0.939, 16.144], [5.198, 9.912, 11.624], [6.901, 3.989, 17.752], [7.064, 9.576, 14.471], [4.438, 7.968, 15.893], [3.754, 9.695, 16.312], [8.45, 10.151, 18.314], [6.53, 2.743, 16.318]]}, "structure_after_r2SCAN": {"cell_angstrom": [10.5, 10.5, 29.0], "elements": "O O O O O O Si Si O Si Si O Si Si O O O Si O O O O O Si O Si O O O O O O Si O O Si Si Si O Si O O O O Si O O O Si O O Si Si Si O Si O O O Si O Si O O O Si O O O Si O O O Hf O Hf O O Hf O O O O O Hf Hf O O O O O O Hf O Hf O O O O Hf O O O O O O Hf Hf Hf Hf O O Hf O O O Hf Hf O O O Hf O O O Hf Hf Hf O Hf O O O Hf Hf O O Hf O O O O O Hf O Ta O O Sc O O O O Sc O O Sc O Sc O Ta Sc Sc O O O", "tags": "0100101101011100000011111000011001011101100101010000111000100011111111112112211222121222121121121111222111121211222221222121222221211211121121111111111111111111111111", "positions_angstrom": [[6.141, 8.973, 7.532], [8.687, 4.954, 12.629], [9.391, 1.949, 9.292], [10.166, 5.298, 6.486], [0.828, 7.708, 10.06], [6.963, 2.756, 8.644], [8.332, 3.188, 9.373], [2.469, 8.667, 12.747], [1.742, 6.793, 5.714], [4.483, 8.757, 10.673], [8.683, 5.002, 7.092], [4.441, 2.126, 14.194], [8.224, 3.423, 12.387], [10.263, 9.534, 14.834], [5.403, 3.307, 6.687], [3.148, 7.397, 7.891], [1.824, 9.548, 8.215], [3.17, 6.574, 6.486], [3.683, 3.306, 8.664], [4.172, 9.455, 9.281], [10.519, 10.53, 13.528], [7.112, 5.179, 15.925], [9.136, 7.314, 11.535], [3.681, 3.334, 10.38], [5.117, 7.311, 10.387], [0.199, 6.823, 6.236], [8.494, 9.266, 6.808], [4.538, 7.1, 5.758], [6.724, 8.22, 5.237], [0.877, 3.978, 13.572], [9.149, 3.201, 14.878], [7.877, 6.436, 6.871], [0.592, 8.653, 8.802], [4.147, 1.985, 11.214], [10.077, 9.801, 9.285], [9.036, 0.402, 9.758], [0.244, 7.177, 11.448], [3.415, 6.153, 14.066], [7.638, 0.006, 9.046], [7.965, 6.323, 12.092], [5.129, 10.475, 18.066], [3.407, 5.007, 6.738], [8.854, 4.558, 8.666], [0.591, 5.608, 11.504], [5.357, 8.448, 6.175], [7.284, 7.002, 13.402], [4.016, 9.436, 6.517], [0.902, 8.479, 15.246], [8.147, 7.855, 6.026], [7.968, 3.675, 6.407], [6.979, 1.038, 6.699], [7.304, 10.127, 7.52], [10.278, 4.314, 14.749], [5.531, 5.769, 10.154], [9.498, 2.396, 12.46], [4.506, 4.257, 7.653], [0.11, 7.644, 7.638], [5.345, 5.358, 8.567], [2.818, 5.428, 12.802], [3.329, 9.028, 7.966], [9.567, 7.525, 5.258], [6.842, 2.643, 7.035], [7.803, 3.344, 10.846], [8.895, 0.182, 11.358], [3.047, 8.384, 11.293], [9.309, 0.827, 12.784], [2.192, 3.606, 11.062], [8.901, 8.677, 14.533], [6.993, 5.858, 10.869], [1.576, 4.571, 12.22], [0.981, 8.027, 12.646], [2.719, 10.283, 13.002], [10.299, 3.71, 23.597], [0.825, 6.682, 16.292], [6.704, 2.701, 19.076], [10.297, 10.401, 22.072], [5.047, 9.283, 21.784], [6.763, 0.289, 19.99], [5.004, 1.454, 19.464], [5.047, 6.561, 21.585], [5.048, 4.031, 21.775], [6.795, 3.712, 23.595], [4.778, 7.804, 17.713], [8.547, 9.286, 21.779], [6.686, 9.303, 17.728], [6.797, 5.15, 22.065], [10.3, 6.517, 23.537], [10.295, 1.268, 23.549], [6.996, 7.819, 19.069], [1.546, 9.281, 21.78], [1.565, 2.856, 18.023], [3.307, 7.891, 19.733], [1.546, 7.809, 23.169], [3.388, 5.38, 19.869], [3.25, 3.922, 18.338], [8.548, 4.036, 21.783], [4.873, 5.665, 14.453], [2.639, 6.248, 15.487], [8.834, 2.522, 17.645], [5.061, 6.627, 19.408], [5.055, 1.31, 21.588], [8.547, 6.563, 21.582], [3.294, 8.957, 23.599], [6.587, 8.161, 15.89], [10.231, 2.6, 19.756], [1.532, 8.016, 17.761], [8.511, 1.349, 19.439], [1.547, 2.562, 23.174], [10.359, 3.964, 18.279], [5.046, 7.81, 23.172], [9.916, 5.961, 14.684], [6.867, 0.179, 16.098], [10.299, 5.148, 22.066], [3.298, 6.514, 23.541], [1.552, 6.558, 21.583], [10.295, 8.958, 23.596], [3.297, 10.395, 22.071], [8.139, 6.812, 15.319], [6.796, 6.518, 23.54], [6.798, 8.959, 23.598], [8.548, 1.316, 21.588], [10.385, 9.411, 18.056], [1.549, 4.029, 21.779], [1.595, 5.473, 18.034], [3.298, 3.708, 23.596], [3.298, 5.147, 22.066], [8.546, 7.813, 23.167], [5.049, 2.564, 23.17], [3.3, 1.266, 23.54], [8.568, 6.596, 19.48], [1.543, 1.309, 21.591], [6.775, 5.486, 19.978], [3.31, 0.185, 19.917], [6.797, 10.401, 22.073], [1.541, 1.448, 19.507], [5.187, 4.944, 17.958], [3.338, 2.728, 19.891], [8.548, 2.563, 23.174], [10.325, 5.349, 19.9], [9.38, 7.392, 16.984], [6.802, 1.268, 23.548], [10.286, 0.114, 19.862], [5.225, 10.247, 14.123], [1.581, 6.846, 19.52], [3.472, 7.808, 13.758], [4.315, 0.776, 12.773], [6.877, 3.151, 13.206], [8.091, 0.715, 13.851], [5.826, 3.871, 14.606], [1.54, 0.053, 18.052], [9.942, 10.498, 16.121], [0.396, 4.492, 16.249], [4.292, 2.34, 17.553], [8.444, 1.592, 15.852], [10.198, 7.905, 19.519], [8.492, 5.022, 18.116], [3.252, 9.349, 18.252], [4.637, 4.59, 10.843], [4.883, 0.935, 16.033], [5.176, 9.873, 11.633], [6.88, 4.04, 17.638], [7.068, 9.576, 14.34], [4.468, 8.0, 15.755], [3.735, 9.703, 16.179], [8.455, 10.183, 18.185], [6.525, 2.765, 16.22]]}, "run_times": ["melt and quench of 2 cells with the learned potential PET-MAD, 64 runs (166 atoms): 2,144 to 5,477 s each on 4 vCPUs (AMD EPYC, Intel Xeon).", "r²SCAN relaxation, 127 runs (166 atoms): 121 to 1,001 s each on 16 vCPUs (AMD EPYC, Intel Xeon).", "HSE06 single point, 4 runs (166 atoms): 422 to 528 s each on 16 vCPUs (AMD EPYC)."]}